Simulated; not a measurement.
{"formula": "Pd5AuAl6", "space_group": "Cmmm", "property": "electric field gradients and quadrupole couplings", "method": {"name": "r²SCAN", "program": "dft", "known_error": "In our tests on 74 crystals, 83 quadrupole couplings of various elements lay typically 10% from the measured ones, and within 25% four times in five, though small ones can be far off."}, "notes": ["Spin–orbit coupling is left out, which can move the gradients at and beside Au. In our tests it moved some heavy elements' by next to nothing, and Bi's in Bi₂Se₃ by over half."], "caution": "Some of these results are doubtful; see the notes after them.", "structure": {"cell": {"a": 4.333, "b": 13.062, "c": 6.144}, "sites": [["Pd", "2a", 0, 0, 0], ["Pd", "4i", 0, 0.3363, 0], ["Pd", "4j", 0, 0.3308, 0.5], ["Au", "2d", 0, 0, 0.5], ["Al", "4l", 0, 0.5, 0.2447], ["Al", "8n", 0, 0.1697, 0.2459]], "relaxed_in": "r²SCAN", "starting_structure": "a calculated one from the Alexandria database"}, "values": {"sites": null}, "ground_state": {"method": "r²SCAN", "program": "dft", "energy_above_hull_meV_per_atom": 46, "magnetic_order": "none"}, "notes_on_the_results": {"notes": ["The gradients are for atoms at rest. Vzz is the tensor's principal value of largest size, in 10²¹ V/m², and η its asymmetry. C_Q is the size of eQVzz/h, for ¹⁹⁷Au, which has spin 3/2 and Q = +547 mb (Stone, IAEA, INDC(NDS)-0833, 2021). A site's number counts its element's sites in the structure's order. None is given as a value, since a gradient at Au didn't settle.", "The gradient at Au didn't settle, since its Vzz of about −1.16 changes by 0.83 on a coarser mesh of k-points.", "Vzz at other sites: Pd1 +2.42, Pd2 −0.55, Pd3 −0.57, Al1 −0.31, Al2 +0.58. Vzz at Pd2 and Pd3 is unsure, since it changes much with the k-points.", "At another element's site that isn't called unsure, a coarser mesh of k-points may change the gradient by up to a quarter, or by 0.04 × 10²¹ V/m² where it is small.", "The remaining notes are on the crystal's structure and ground state.", "The crystal's relaxation began in space group P2/m with 12 atoms in the primitive cell, and ended within 0.03 Å of the higher symmetry of space group Cmmm."]}, "run_times": {"this_property": ["r²SCAN single point with electric field gradients, 2 runs (12 atoms, 800 eV cutoff): 31 s (480 k-points) and 54 s (1,050 k-points) on 16 vCPUs (AMD EPYC)."]}}